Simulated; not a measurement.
{"reaction": "[Zr(OH)4]2 → 2 Zr(OH)4", "what": "Splitting the dimer of tetrahydroxozirconium, in the gas", "ligands": {"OH": "hydroxo"}, "about": "Each species is calculated as one uncharged molecule in vacuum, in its lowest form found, whatever its form in a real solid, liquid or vapour. Molecules are chosen to fill series, and some have never been made.", "series": ["Splitting the dimer of M(OH)4, in the gas", "Splitting the dimer of ZrZ4, in the gas"], "method": {"program": "The DFT code, in Gaussian basis sets, with all electrons and scalar relativity (X2C).", "structures": "Shapes, conformers and spins were searched with the learned potential OrbMol-v2. The lowest few of each spin were then relaxed in PBE0-D3(BJ), which also gave the harmonic vibrations. That used x2c-TZVPPall on C and H, and the energies' basis on other atoms.", "energies": "Single points on those structures, each with a search for lower electronic states, in x2c-TZVPPall (quadruple zeta from K on) with added diffuse functions, and with no counterpoise correction. Open shells are unrestricted, and so is a singlet where that lowers it. Each species has the spin that is lowest in ωB97M-V, which is the main method. ωB97M(2) is a double hybrid.", "CCSD(T)": "On restricted Hartree–Fock orbitals, in x2c-TZVPPall, plus MP2's change on going to x2c-QZVPPall with added diffuse functions. Hf to Hg instead have cc-pwCVTZ-PP and cc-pwCVQZ-PP, with core potentials. The valence is correlated, with any shells just under it, and the rest is frozen. It isn't extrapolated to a complete basis.", "thermal_terms": "An ideal gas at 1 bar, of rigid rotors with PBE0-D3(BJ)'s unscaled harmonic vibrations. The entropy of modes under about 100 cm⁻¹ is damped by Grimme's formula. Only one conformer counts, so entropies and free energies of floppy molecules are rough. All the methods share these terms, and the spin–orbit shift.", "charges_and_bond_orders": "Intrinsic charges and spin populations come from the DFT code's own form of intrinsic atomic orbitals, and bond orders are Wiberg–Mayer indices in similar orbitals.", "spin_orbit_coupling": "Its shift is that of self-consistent two-component PBE0, in a triple-zeta basis with spin–orbit core potentials on heavy atoms. A light degenerate radical has its first-order lowering instead, and a free F, Cl or Br atom has its hydride's shift plus that lowering (an atom's from the DFT code's built-in PBE atom)."}, "check_against_measurements": "This reaction counts as unchecked, as the check had too few cases like it. On 20 measured enthalpies of splitting dimers (halides of Li, Na, K, Al, Ga, In, Sn and Fe, and Al2Me6), ωB97M-V is off by a mean of 5 kJ/mol (3.1%), and passes the marks that were set beforehand.", "check_of_the_search": "Of 139 random reactions that were searched again, with 2.5 times the effort and other random starts, 0 of 263 species and 2 of 32 saddles came out over 4 kJ/mol lower. The largest fall in a barrier was 41 kJ/mol (13%). The reaction enthalpies moved by a mean of 0.1 kJ/mol (0.04%). That leaves out 1 whose repeat hadn't ended.", "products_less_reactants": {"enthalpy_at_298_K_kJ_per_mol": {"ωB97M-V": 136.7, "PBE0-D3(BJ)": 128.5, "r²SCAN-D4": 138.6, "ωB97M(2)": 141.5, "CCSD(T)": 147.1}, "agreement": "The 5 values agree on its sign. They span 19 kJ/mol, or 14% of ωB97M-V's.", "its_parts_kJ_per_mol": {"ωB97M-V electronic energy": 147.8, "spin–orbit shift": 0.0, "PBE0-D3(BJ) zero-point energy": -19.1, "heating to 298 K": 8.0}, "PBE0-D3(BJ)_entropy_at_298_K_J_per_mol_K": 240, "ωB97M-V_Gibbs_energy_at_1_bar_kJ_per_mol": {"298 K": 65, "500 K": 16, "700 K": -33}, "D3(BJ)_dispersion's_part_of_PBE0's_value_kJ_per_mol": 15.0}, "ceilings_on_the_rate": {"method": "A rough ceiling, as no path was searched: the equilibrium constant, times the rate at which the two products would rejoin if every collision of hard spheres 5 Å across did so, and at most kT/h. A barrier to rejoining, a change of spin or the need to line up makes the real rate lower, perhaps by powers of ten. It's the forward rate alone, in the high-pressure limit, so a small molecule at a reactor's pressure can be far slower, and a surface far faster. The rates aren't checked against measurements, and an error of 10 kJ/mol changes one 8-fold at 300 °C. The methods share their entropies, whose error can be tenfold too, and isn't in the spread.", "200 °C": {"log10_of_the_rate_per_s": {"ωB97M-V": 6.9, "PBE0-D3(BJ)": 7.8, "r²SCAN-D4": 6.7, "ωB97M(2)": 6.3, "CCSD(T)": 5.7}, "spread_across_methods_in_powers_of_ten": 2.1, "in_ωB97M-V": {"set_by": "the products' parting", "ΔH_kJ_per_mol": 136, "log10_of_the_prefactor_of_exp(−ΔH/RT)_per_s": 21.9}}, "300 °C": {"log10_of_the_rate_per_s": {"ωB97M-V": 9.5, "PBE0-D3(BJ)": 10.2, "r²SCAN-D4": 9.3, "ωB97M(2)": 9.0, "CCSD(T)": 8.5}, "spread_across_methods_in_powers_of_ten": 1.7, "in_ωB97M-V": {"set_by": "the products' parting", "ΔH_kJ_per_mol": 136, "log10_of_the_prefactor_of_exp(−ΔH/RT)_per_s": 21.8}}, "400 °C": {"log10_of_the_rate_per_s": {"ωB97M-V": 11.3, "PBE0-D3(BJ)": 11.9, "r²SCAN-D4": 11.2, "ωB97M(2)": 10.9, "CCSD(T)": 10.5}, "spread_across_methods_in_powers_of_ten": 1.4, "in_ωB97M-V": {"set_by": "the products' parting", "ΔH_kJ_per_mol": 135, "log10_of_the_prefactor_of_exp(−ΔH/RT)_per_s": 21.7}}}, "species": [{"species": "[Zr(OH)4]2", "name": "tetrahydroxozirconium dimer", "formula": "H8O8Zr2", "spin": "singlet", "starts_relaxed": {"by the learned potential": 88, "by DFT, until clearly higher": 3}, "in_PBE0-D3(BJ)": {"bonds_to_the_centre": [{"ligand": "OH", "count": 4, "distances_Å": {"Zr–O": 1.935}, "bond_order": 0.98, "relaxed_force_constant_N_per_m": 278, "ligand's_intrinsic_charge_e": -0.41}, {"ligand": "OH", "count": 2, "binds": "bridging", "distances_Å": {"Zr–O": [2.144, 2.176]}, "sum_of_those_bonds'_orders": 0.94, "ligand's_intrinsic_charge_e": -0.43}, {"ligand": "OH", "count": 2, "distances_Å": {"Zr–O": 1.966}, "bond_order": 0.91, "relaxed_force_constant_N_per_m": 247, "ligand's_intrinsic_charge_e": -0.45}], "angles_degrees": {"O–Zr–O": [68, 84, 89, 100, 105, 111, 113, 131, 151]}, "distance_between_the_centres_Å": 3.589, "bond_order_between_the_centres": 0.0, "centre's_charge_e": {"intrinsic": 1.7, "Bader": 2.72}, "dipole_moment_D": 1.21, "highest_filled_level_eV": -8.33, "orbital_gap_eV": 7.79, "zero_point_energy_kJ_per_mol": 271.3, "entropy_at_298_K_J_per_mol_K": 594, "strongest_harmonic_infrared_bands_[cm⁻¹,km/mol]": [[226, 381], [283, 606], [506, 414], [676, 516], [4017, 366]], "atoms_Å": "Zr 0.000 0.000 0.000; O 0.774 -0.903 1.527; H 0.709 -0.983 2.474; O -1.313 1.209 0.748; H -1.952 1.905 0.851; O 1.463 -0.529 -1.521; H 1.402 -1.357 -1.996; O -1.191 -1.204 -0.998; H -2.120 -1.407 -0.916; Zr 2.555 1.174 -2.231; O 4.222 1.457 -1.288; H 5.161 1.313 -1.352; O 3.040 0.176 -3.816; H 3.000 -0.347 -4.609; O 1.151 1.688 -0.650; H 0.895 2.596 -0.496; O 1.933 2.840 -3.068; H 2.099 3.235 -3.920"}}, {"species": "Zr(OH)4", "name": "tetrahydroxozirconium", "formula": "H4O4Zr", "spin": "singlet", "starts_relaxed": {"by the learned potential": 32, "by DFT, until clearly higher": 1}, "in_PBE0-D3(BJ)": {"bonds_to_the_centre": [{"ligand": "OH", "count": 4, "distances_Å": {"Zr–O": 1.932}, "bond_order": 0.97, "relaxed_force_constant_N_per_m": 270, "ligand's_intrinsic_charge_e": -0.42}], "angles_degrees": {"O–Zr–O": [109, 110]}, "centre's_charge_e": {"intrinsic": 1.7, "Bader": 2.7}, "dipole_moment_D": 0.04, "highest_filled_level_eV": -8.63, "orbital_gap_eV": 8.21, "zero_point_energy_kJ_per_mol": 126.1, "entropy_at_298_K_J_per_mol_K": 417, "strongest_harmonic_infrared_bands_[cm⁻¹,km/mol]": [[111, 352], [196, 170], [254, 527], [687, 718], [4016, 780]], "atoms_Å": "Zr 0.000 0.000 0.000; O -1.913 0.158 -0.214; H -2.768 0.555 -0.087; O 0.703 1.639 0.742; H 1.236 2.159 1.334; O 0.392 -1.468 1.193; H 0.695 -2.342 1.414; O 0.820 -0.328 -1.718; H 0.859 -0.366 -2.667"}}], "notes_on_the_results": {"remarks": ["The dimer is bridged by 2 OH."]}, "run_times": ["search over shapes, conformers and spins, with the learned potential OrbMol-v2, 2 runs (9 to 18 atoms): 42 to 392 s each on 4 vCPUs (AMD EPYC).", "PBE0-D3(BJ) relaxations and vibrations, in the DFT code (18 atoms): 1,444 s on 8 vCPUs (AMD EPYC).", "single points in four functionals, with PBE0's charges and bond orders, in the DFT code (18 atoms): 207 s on 8 vCPUs (AMD EPYC).", "PBE0-D3(BJ) relaxations and vibrations, in the DFT code (9 atoms): 344 s on 4 vCPUs (AMD EPYC).", "single points in four functionals, with PBE0's charges and bond orders, in the DFT code (9 atoms): 75 s on 4 vCPUs (AMD EPYC).", "PBE0 single points without and with spin–orbit coupling, in the DFT code (18 atoms): 22 s on 8 vCPUs (AMD EPYC).", "CCSD(T) in a triple-zeta basis, and MP2 in a quadruple-zeta one, in the DFT code (18 atoms): 27 s on one H200.", "PBE0 single points without and with spin–orbit coupling, in the DFT code (9 atoms): 15 s on 4 vCPUs (AMD EPYC).", "CCSD(T) in a triple-zeta basis, and MP2 in a quadruple-zeta one, in the DFT code (9 atoms): 35 s on 16 vCPUs (AMD EPYC)."]}